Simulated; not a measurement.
{"formula": "KInSb", "space_group": "C2/m", "property": "refractive index and optical absorption", "method": {"name": "r²SCAN+rVV10 by independent particles, moved to HSE06's gap, without excitons, local fields, phonons or spin–orbit coupling", "program": "dft", "known_error": "In our tests on 54 crystals with direct gaps over 1.2 eV, it missed the refractive index measured below the gap by 3% on average, while Abbe numbers were about a quarter too high, and absorption near the edge was often only half the measured."}, "notes": ["If p, d or f levels of Sb form a band edge, spin–orbit coupling mixes them, which can shrink the spread between polarisations.", "Coordinates of k are in the reciprocal axes of the conventional cell."], "caution": "Some of these results are doubtful; see the notes after them.", "values": {"refractive_index_at_long_wavelengths": 3.24, "electronic_permittivity": 10.5, "refractive_index_at_589_nm": 3.98, "refractive_index_at_589_nm_by_polarisation": {"at 8° from c": 3.28, "along b": 4.2, "nearly perpendicular to the bc plane": 4.4}, "birefringence_at_long_wavelengths": 0.54, "birefringence_at_589_nm": 1.116, "abbe_number": null, "onset_of_direct_absorption_at_1_per_μm_eV": 0.89, "onset_above_band_gap_eV": 0.29, "onset_of_direct_absorption_at_10_per_μm_eV": 1.64, "direct_absorption_at_589_nm_per_μm": 14, "efficiency_of_an_ideal_solar_cell_0.5_μm_thick_by_direct_absorption_percent": 14.9}, "structure": {"cell": {"a": 11.644, "b": 4.623, "c": 8.068, "beta": 100.62}, "sites": [["K", "4i", 0.1203, 0, 0.3173], ["In", "4i", 0.3842, 0, 0.0464], ["Sb", "4i", 0.1774, 0, 0.7696]], "relaxed_in": "r²SCAN+rVV10", "starting_structure": "a calculated one from the Open Quantum Materials Database"}, "ground_state": {"method": "r²SCAN+rVV10", "program": "dft", "energy_above_hull_meV_per_atom": 14, "magnetic_order": "none"}, "notes_on_the_results": {"notes": ["Every transition is moved up by 0.21 eV, which makes the least direct gap 0.85 eV, as in HSE06. The band gap in HSE06 is 0.59 eV, and without phonons nothing is absorbed between the two.", "The transition across r²SCAN+rVV10's least direct gap, at a point near k = (0.71, 0, −0.14), is allowed: its Kane energy 2|p|²/m is 2.08 eV, as a mean over polarisations.", "Some polarisation reaches 1 per μm at 0.85 eV, and at 1.31 eV all of them do, a spread of 0.46 eV. The first polarisation lies at 24° from a and the last at 30° from c, 86° apart.", "Up to 8 eV, the mean ε₂, smoothed by 0.1 eV, has peaks of 13 at 2.7 eV and 16 at 3.9 eV.", "Light of 589 nm lies above the direct gap, so the index there is the real part of a complex one, which we haven't tested and which can change fast with the wavelength. The mean index rises by 0.2560 from 656 to 486 nm, for an Abbe number of 11.7, which doesn't count, since the crystal absorbs at or near those wavelengths.", "Sunlight (AM1.5G) offers 62.6 mA/cm² above the band gap of 0.59 eV, of which a film 500 nm thick on a mirror, with no reflection at its front, absorbs 50.6 by direct transitions. With only the radiative loss of a perfect absorber with that gap, a film's efficiency would be 14.9%.", "Spin–orbit coupling, which is left out, narrows the least direct gap by 0.10 eV, and may move the onsets by as much.", "The onsets share the error of HSE06's gap. In our tests on 27 semiconductors to which it gave under 1 eV, HSE06 missed the measured gap by 0.2 eV on average.", "The remaining notes are on the crystal's structure and ground state.", "The crystal lies 14 meV per atom above another structure of this formula, one from Alexandria in space group C2/m too but with its atoms arranged differently.", "In r²SCAN+rVV10, a gap as narrow as this crystal's is often half the real one, or less."]}, "run_times": {"this_property": ["HSE06 single point with band energies (6 atoms, 72 k-points, bands at 6 k-points): 9 s on 16 vCPUs (Intel Xeon 6975P-C).", "r²SCAN+rVV10 single point with independent-particle optics (6 atoms, 162 k-points, 74 bands, k·p interpolation between the k-points): 91 s on 4 vCPUs (Intel Xeon).", "r²SCAN+rVV10 single point with independent-particle optics (6 atoms, 162 k-points, 1 k-point for the optics, 11 empty bands): 37 s on 4 vCPUs (Intel Xeon).", "Together these used 11 vCPU-minutes."]}}